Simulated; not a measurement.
{"formula": "MoZn", "space_group": "P2_1/m", "property": "orbital make-up of the electronic states", "method": {"name": "r²SCAN, with Löwdin's projections of the states", "program": "our DFT code", "known_error": "In our tests on 61 crystals, our DFT code and VASP agreed within 0.05 eV on a centre and 1 point on a share nine times in ten, but another choice of orbitals often changes a share by 10 to 60% of itself, and typically moves a centre by 0.1 eV, or by 0.3 for an early metal's d and 0.7 for a metal's p."}, "notes": ["Our DFT code projects the states on free atoms' orbitals, made orthogonal by Löwdin's method, and our own script averages over energy, so counts and shares are approximate.", "A shell's centre is the mean energy of the middle 80% of its filled states, over all its element's atoms, and its marks are the means around their 10% and 90% points. Its count includes its share of the bonds, so a formally empty shell has one too.", "In our tests against measurement (in arXiv:1505.05245 and arXiv:2007.11150), r²SCAN put the d states of Zn and Cd 1.6 to 3.2 eV too high.", "Energies are from the Fermi level, and states are counted down to −17 eV. A shell may have gaps between its marks, so its centre is a mean and needn't be a level. Weight in a distant band can pull a mark far out, and the centre too.", "Densities of states are of both spins, and are converged to about 5%, except beside narrow peaks and in dips. Those at the Fermi level are averaged over about 0.1 eV, so beside a steep edge they take in its tail.", "The rest of the states lies in shells that aren't named, such as most elements' outer s, or in no orbital, as between the atoms. Most metals' empty p shells aren't projected on, so their neighbours' counts and shares take in part of that weight."], "values": {"filled_shells": {"Mo 4d": {"electrons_per_atom": 5.5, "centre_eV": -2.5, "lower_mark_eV": -5.2, "upper_mark_eV": -0.8}, "Zn 3d": {"electrons_per_atom": 9.9, "centre_eV": -7.56, "lower_mark_eV": -8.0, "upper_mark_eV": -7.0}}, "states_at_the_fermi_level_per_eV_per_atom": 0.4, "mean_states_per_eV_per_atom_in_ranges_from_the_fermi_level": {"−1.5 to 0 eV": 0.57, "−0.3 to 0 eV": 0.33, "0 to 0.3 eV": 0.46, "0 to 1.5 eV": 0.54}, "shares_at_the_fermi_level_percent": {"Mo 4d": 77, "Zn 3d": 2, "the rest": 20}, "states_at_the_fermi_level_per_eV_per_atom_of_its_element": {"Mo 4d": 0.62, "Zn 3d": 0.017}}, "structure": {"cell": {"a": 2.711, "b": 4.327, "c": 5.056, "beta": 96.9}, "sites": [["Mo", "2e", 0.0935, 0.25, 0.3731], ["Zn", "2e", 0.4991, 0.25, 0.8749]], "relaxed_in": "r²SCAN", "starting_structure": "a calculated one from the Alexandria database"}, "ground_state": {"method": "r²SCAN", "program": "our DFT code", "energy_above_hull_meV_per_atom": 98, "magnetic_order": "none"}, "notes_on_the_results": {"notes": ["Within 1.5 eV of the Fermi level the density of states, per eV and atom and averaged over about 0.1 eV, is highest (0.89) at the upper end of that range. Within 1.5 eV of the Fermi level it is lowest (0.31) at −0.20 eV."]}, "run_times": {"this_property": ["Our DFT code, r²SCAN single point with density of states (4 atoms, 728 k-points, 4,680-point k-mesh for the density of states): 20 s on 16 vCPUs (Intel Xeon)."]}}